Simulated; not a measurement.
{"formula": "Y2Cu2Zn", "space_group": "P4/mbm", "property": "electric field gradients and quadrupole couplings", "method": {"name": "r²SCAN", "program": "dft", "known_error": "In our tests on 74 crystals, 83 quadrupole couplings of various elements lay typically 10% from the measured ones, and within 25% four times in five, though small ones can be far off."}, "notes": ["The gradients are for atoms at rest. Vzz is the tensor's principal value of largest size. A coupling is the size of eQVzz/h, for the isotope's tabulated quadrupole moment Q (Stone, IAEA, INDC(NDS)-0833, 2021)."], "caution": "Some of these results are doubtful; see the notes after them.", "values": {"sites": {"Y": {"Vzz_1e21_V_per_m2": 2.87, "asymmetry": 0.46}, "Cu": {"Vzz_1e21_V_per_m2": 4.73, "asymmetry": 0.16, "Vzz_axis": "along c", "isotope": "63Cu", "quadrupole_coupling_size_MHz": 25.1, "highest_NQR_line_MHz": 12.6}, "Zn": {"Vzz_1e21_V_per_m2": 3.82, "asymmetry": 0.0, "isotope": "67Zn", "quadrupole_coupling_size_MHz": 11.3, "highest_NQR_line_MHz": 3.38}}}, "structure": {"cell": {"a": 7.279, "c": 3.772}, "sites": [["Y", "4g", 0.1802, 0.6802, 0], ["Cu", "4h", 0.3807, 0.8807, 0.5], ["Zn", "2b", 0, 0, 0.5]], "relaxed_in": "r²SCAN", "starting_structure": "a calculated one from the Alexandria database"}, "ground_state": {"method": "r²SCAN", "program": "dft", "energy_above_hull_meV_per_atom": 51, "magnetic_order": "none"}, "notes_on_the_results": {"notes": ["By Löwdin's projections, Cu's d orbitals hold 9.71 electrons, and dxy + dx²−y² − (dxz + dyz)/2 − dz² is +0.02, with z along the axis of Vzz. These counts move charge from anions to cations, so they compare only between sites with like neighbours, and to about 0.03 electron. A positive imbalance makes Vzz more positive, but uneven p orbitals, which aren't counted, often outweigh it.", "At Y and Zn, a coarser mesh of k-points may change the gradient by up to a quarter, or by 0.04 × 10²¹ V/m² where it is small.", "The remaining notes are on the crystal's structure and ground state.", "Another structure of this formula, one from Alexandria in space group Immm, lies 28 meV per atom below the crystal."]}, "run_times": {"this_property": ["r²SCAN single point with electric field gradients, 2 runs (10 atoms): 11 s (980 k-points) and 15 s (1,920 k-points) on 16 vCPUs (AMD EPYC).", "r²SCAN single point (10 atoms, 448 k-points): 31 s on 4 vCPUs (AMD EPYC).", "Together these used 9.0 vCPU-minutes."]}}